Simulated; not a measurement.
{"material": "A free film of θ (C2/m) Al2O3 with (001) faces, 6 layers of cations thick, in a 2×1 cell, at its crystal's own lattice, with 2 × (O replaced by 2 F) on each face of the cell", "series": ["A free film of θ (C2/m) Al2O3 with (001) faces, 6 layers of cations thick, in a 2×1 cell, at its crystal's own lattice, with both faces ended alike. What changes is the ending.", "A free film of θ (C2/m) Al2O3 with (001) faces, 6 layers of cations thick, in a 2×1 cell, at its crystal's own lattice, with n × (O replaced by 2 F) on each face of the cell. What changes is the number n."], "method": "Plane-wave PAW DFT in VASP 6.6.1, with static nuclei and a 600 eV cutoff, on a neutral periodic film of Al24O32F8 with 14 Å of vacuum and a dipole correction. It was cut from the crystal's r²SCAN+rVV10 structure (indexed on a cell of 11.771, 2.904 and 5.610 Å at 90.0°, 104.0° and 90.0°), with a face of 5.807 × 6.062 Å at 76.1°. Energies are on a 2×2 k-mesh that is shifted off Γ. Levels are on a 2×2 one with Γ, which can miss a band's edge, and so are HSE06's energies, as differences from r²SCAN+rVV10's. One-shot HSE06 is HSE06's energy and levels on r²SCAN+rVV10's orbitals, without self-consistency. There is no vibrational energy, substrate or electrode. The learned potential PET-MAD, with an electrostatic term of ours, relaxed 692 arrangements of a face on 2 cuts of the crystal, with the inside held, and then 22 whole films. With its steps, r²SCAN+rVV10 relaxed 2 structures, and this is the lowest that keeps the phase. The others ended +1.44 eV from it. No larger cell was searched, and no other phase unless the film fell into it. Its cations were cut only as they can be in the face's smallest cell. Every atom was free, with no symmetry. The other functionals' values are single points on that structure and on its crystal's. By our own marks, a film keeps its phase if at most a twentieth of its middle layers' bonds break, as few are new, and as vectors they lie within 0.35 Å of the crystal's on average. A bond that moves by over 1.2 Å counts as broken.", "known_errors": ["We have no measured energy for this sort of ending.", "The crystals' ionisation energies in HSE06, one-shot or self-consistent, against 9 from photoemission on oxides and GaN: 7% off on average (our mark is 10%), and 3 are too large in size; the changes between them are 71% off (mark 50%), and 24 of 27 go the right way. This missed our marks.", "A search with twice the effort, from another seed, found a lower form, by over 0.02 J/m², in 3 of 34 films with an ending or moved ions that keep their phase. The largest gain was 0.09 J/m², or 8% of their mean surface energy.", "The records give the forms so found, but a film with no such start may have missed as much.", "In PBEsol, Quantum ESPRESSO's energies for each area differ from VASP's by 1.1% on average, in 82 of our bare films.", "On average over the 27 of our bare Al2O3 films that had both, one-shot HSE06 differs from self-consistent HSE06 by 0.2% in the energy for each area, +0.06 eV (+0.8%) in the ionisation energy and -0.01 eV (-0.2%) in the gap."], "thickness_at_the_crystal's_density_nm": 1.63, "r²SCAN+rVV10_phase": "Of the 56 bonds that its middle has as cut, it has broken 0, and it has made 0 new. As vectors they lie 0.01 Å from the crystal's. The coordination there is 4.9. So it keeps its phase.", "energies": {"about": "The film's energy over that of its crystal and the gases, for the area of its two faces, so it's their mean. The cell takes up 8 HF and gives off 4 H2O, as free molecules at 0 K.", "surface_energy_J_per_m2": {"r²SCAN+rVV10": -0.977, "r²SCAN": -1.124, "PBEsol": -0.927, "LDA": -1.027, "one-shot HSE06": -1.038}, "the_compound's_usual_phase": "α (corundum, R-3c)", "the_film's_energy_over_that_phase's_crystal_and_the_gases_meV_per_cation": {"r²SCAN+rVV10": -96.8, "r²SCAN": -145.2, "PBEsol": -70.1, "LDA": -54.8, "one-shot HSE06": -139.3}, "its_own_crystal's_part_of_that_meV_per_cation": {"r²SCAN+rVV10": 76.9, "r²SCAN": 54.6, "PBEsol": 94.7, "LDA": 127.8, "one-shot HSE06": 45.1}, "coverage": "5.85 × (O replaced by 2 F) per nm²", "energy_of_the_change_from_the_bare_film_eV": {"for": "each (O replaced by 2 F)", "r²SCAN+rVV10": -3.138, "r²SCAN": -3.063, "PBEsol": -2.812, "LDA": -3.128, "one-shot HSE06": -2.818, "methods_agree_on_the_sign": "yes"}}, "r²SCAN+rVV10_stress": {"about": "The film's stress beyond its crystal's, as the mean of its two faces. It's positive where a face would shrink, and x is along the cell's first axis.", "surface_stress_N_per_m": {"xx": 0.28, "yy": -1.7, "xy": -0.01}}, "levels_eV": {"the_top's_vacuum_over_the_bottom's": {"r²SCAN+rVV10": 0.0, "r²SCAN": 0.0, "PBEsol": 0.0, "LDA": 0.0}, "about_the_edges": "Against the vacuum beside each face. The film's own edges are its last filled and first empty levels, wherever in the film they lie. The crystal's edges are those of the bulk, placed by the mean potential at the middle layers' cations, so they leave out surface states and confinement.", "the_film's_own_edges": {"r²SCAN+rVV10": {"top": {"ionisation_energy": 8.45, "electron_affinity": 2.71}, "bottom": {"ionisation_energy": 8.45, "electron_affinity": 2.71}, "gap": 5.74}, "one-shot HSE06": {"top": {"ionisation_energy": 9.3, "electron_affinity": 2.55}, "bottom": {"ionisation_energy": 9.3, "electron_affinity": 2.55}, "gap": 6.75}}, "the_crystal's_edges": {"r²SCAN+rVV10": {"top": {"ionisation_energy": 8.44, "electron_affinity": 2.88}, "bottom": {"ionisation_energy": 8.44, "electron_affinity": 2.88}, "gap": 5.56}, "one-shot HSE06": {"top": {"ionisation_energy": 9.29, "electron_affinity": 2.72}, "bottom": {"ionisation_energy": 9.29, "electron_affinity": 2.72}, "gap": 6.57}}, "change_in_the_crystal's_ionisation_energy_from_the_bare_film_as_the_faces'_mean": {"r²SCAN+rVV10": -0.03, "one-shot HSE06": -0.03, "methods_agree_on_the_sign": "too close to tell"}}, "r²SCAN+rVV10_structure": {"about": "Coordinations are Hoppe's effective ones, with their weighted bond lengths. An anion's charge is Bader's, with its hydrogens'. A face's anions are those down to 1.2 Å under its outer layer of cations.", "space_group_within_0.05_A": "C2/m", "its_cut_leaves_two_like_faces": true, "the_crystal": {"coordination": 4.9, "bond_A": 1.85, "bader_charge_e": 2.5, "anions": ["8 O on 3 cations at 1.81 Å, -1.66 e", "4 O on 4 cations at 1.93 Å, -1.68 e"]}, "layers_of_cations_from_the_top": {"coordination": [5.0, 4.9, 4.9, 4.9, 4.9, 5.0], "bond_A": [1.816, 1.847, 1.85, 1.85, 1.847, 1.816], "bader_charge_e": [2.52, 2.5, 2.5, 2.5, 2.5, 2.52]}, "spacings_between_them_A": [2.864, 2.601, 2.837, 2.601, 2.865], "their_changes_from_the_crystal's_percent": [0.9, -0.2, 0.0, -0.2, 1.0], "each_face's_anions_and_any_foreign_ones_inside": {"top": ["4 F on 2 cations at 1.83 Å, -0.87 e", "4 O on 3 cations at 1.81 Å, -1.65 e"], "bottom": ["4 F on 2 cations at 1.83 Å, -0.87 e", "4 O on 3 cations at 1.81 Å, -1.65 e"]}, "cell_A": [[5.807, 0.0, 0.0], [1.452, 5.886, 0.0], [0.0, 0.0, 30.7]], "fractional_positions": {"F": "0.6499 0.4047 0.7725; 0.1499 0.4047 0.7725; 0.4830 0.0725 0.7474; 0.9830 0.0725 0.7474; 0.8236 0.7015 0.2526; 0.3236 0.7015 0.2526; 0.1567 0.3692 0.2275; 0.6567 0.3692 0.2275", "Al": "0.4061 0.3795 0.7347; 0.9061 0.3795 0.7347; 0.5416 0.8378 0.7137; 0.0416 0.8378 0.7137; 0.6529 0.3918 0.6409; 0.1529 0.3918 0.6409; 0.7857 0.8608 0.6210; 0.2857 0.8608 0.6210; 0.9644 0.1438 0.5563; 0.4643 0.1438 0.5563; 0.5964 0.6155 0.5362; 0.0964 0.6155 0.5362; 0.7100 0.1588 0.4638; 0.2100 0.1588 0.4638; 0.3422 0.6304 0.4438; 0.8422 0.6304 0.4438; 0.0209 0.9135 0.3790; 0.5209 0.9135 0.3790; 0.1535 0.3825 0.3592; 0.6535 0.3825 0.3592; 0.7650 0.9361 0.2863; 0.2650 0.9361 0.2863; 0.9005 0.3944 0.2653; 0.4005 0.3944 0.2653", "O": "0.8277 0.6934 0.7272; 0.3277 0.6934 0.7272; 0.6679 0.3323 0.6963; 0.1679 0.3323 0.6963; 0.5235 0.9097 0.6584; 0.0235 0.9097 0.6584; 0.8633 0.5503 0.6311; 0.3633 0.5503 0.6311; 0.2080 0.1706 0.6007; 0.7080 0.1706 0.6007; 0.5419 0.8344 0.5768; 0.0419 0.8344 0.5768; 0.8863 0.4557 0.5455; 0.3863 0.4557 0.5455; 0.7278 0.0895 0.5194; 0.2278 0.0895 0.5194; 0.0787 0.6848 0.4807; 0.5787 0.6848 0.4807; 0.9201 0.3186 0.4545; 0.4201 0.3186 0.4545; 0.7646 0.9399 0.4232; 0.2646 0.9399 0.4232; 0.0985 0.6037 0.3994; 0.5985 0.6037 0.3994; 0.9432 0.2240 0.3689; 0.4432 0.2240 0.3689; 0.7831 0.8645 0.3416; 0.2831 0.8645 0.3416; 0.6387 0.4418 0.3038; 0.1387 0.4418 0.3038; 0.9789 0.0805 0.2728; 0.4789 0.0805 0.2728"}}, "notes_on_the_results": {"doubts": ["It lies on another cut of the crystal than the one that breaks the fewest bonds, on which it ended higher or left its phase. Like films may lie on either cut, and a difference between them can be mainly due to that."]}, "run_times": ["a crystal's r²SCAN+rVV10 relaxation in VASP, with steps from PET-MAD (10 atoms): 394 s on 16 vCPUs (Intel Xeon).", "a search of the faces with the learned potential PET-MAD, 7 runs (30 to 64 atoms): 82 to 349 s each on 16 vCPUs (AMD EPYC, Intel Xeon).", "a film's r²SCAN+rVV10 relaxation in VASP, with steps from PET-MAD, 8 runs (30 to 64 atoms): 283 to 791 s each on 16 vCPUs (AMD EPYC, Intel Xeon).", "relaxations with the learned potential PET-MAD, 5 runs (30 to 64 atoms): 21 to 46 s each on 8 vCPUs (AMD EPYC, Intel Xeon).", "a film's single points in VASP, in r²SCAN+rVV10, r²SCAN, PBEsol and the LDA, with Bader's charges by critic2, 2 runs (30 to 64 atoms): 188 to 1,061 s each on 16 vCPUs (AMD EPYC, Intel Xeon).", "a film's one-shot HSE06 single point in VASP, after one in r²SCAN+rVV10, 2 runs (30 to 64 atoms): 105 to 384 s each on 16 vCPUs (AMD EPYC).", "a crystal's single points in VASP, in r²SCAN+rVV10, r²SCAN, PBEsol and the LDA, with Bader's charges by critic2, 2 runs (10 to 20 atoms): 132 to 176 s each on 16 vCPUs (AMD EPYC).", "a crystal's one-shot HSE06 single point in VASP, after one in r²SCAN+rVV10 (20 atoms): 112 s on 16 vCPUs (Intel Xeon).", "a crystal's one-shot HSE06 single point in VASP, after one in r²SCAN+rVV10, 3 runs (10 atoms): 70 to 212 s each on 8 vCPUs (AMD EPYC).", "a crystal's r²SCAN+rVV10 relaxation in VASP, with steps from PET-MAD (10 atoms): 409 s on 8 vCPUs (AMD EPYC).", "a crystal's single points in VASP, in r²SCAN+rVV10, r²SCAN, PBEsol and the LDA, with Bader's charges by critic2, 2 runs (10 atoms): 143 to 185 s each on 8 vCPUs (AMD EPYC).", "a film's HSE06 single point in VASP, after one in r²SCAN+rVV10 (30 atoms): 466 s on 32 vCPUs (AMD EPYC).", "a crystal's HSE06 single point in VASP, after one in r²SCAN+rVV10 (10 atoms): 370 s on 16 vCPUs (AMD EPYC).", "a molecule's r²SCAN+rVV10 relaxation in VASP, and its single points in the other functionals, 2 runs (2 to 3 atoms): 457 to 496 s each on 16 vCPUs (AMD EPYC)."]}